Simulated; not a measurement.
{"material": "amorphous Hf₀.₇Ga₀.₃O₁.₃₅N₀.₃₄ on 4H-SiC", "family": "amorphous insulators on GaN and silicon carbide", "design": {"channel": "4H-SiC", "host": "Hf", "guest": "Ga", "share": 0.3, "nitrogen": 0.2}, "what": "one periodic stack of amorphous Hf₀.₇Ga₀.₃O₁.₃₅N₀.₃₄ and 4H-SiC(0001), with two interfaces", "formula": "Ga11Hf26C120H24N15O58Si120", "method": "Quenched from the melt with the learned potential PET-MAD, and partly relaxed in r²SCAN with the channel's inner planes held. The barriers use this stack's line-up, HSE06 edges for the channel, and dielectric-dependent PBE0 edges for the vibrating glass. The channel is two mirrored halves, whose backs are capped with hydrogen and face each other across a gap.", "check_against_measurements": {"summary": "Barriers for holes were compared with 18 photoemission values from three groups, mostly of simple oxides on GaN. A change of insulator within one group's values was 0.63 eV off, against 1.03 eV for predicting no change, but among the metal oxides alone it was hardly better than predicting no change. Barriers for electrons failed the same check (1.6 eV off, no better than no change), and oxynitrides, the interface's own dipole and the other properties are unchecked.", "properties": {"barrier for holes": {"bar": "missed, with an error in a change of 0.63 eV, where 0.5 was allowed and predicting no change gives 1.03", "least_change_taken_as_resolved": "0.65 eV"}}, "failed": {"barrier for electrons": "an error in a change of 1.63 eV, against a bar of 0.50 and 1.60 for predicting no change"}}, "known_limit": "Against 12 measured cases on GaN and SiC, ten of this method's conduction edges were within about 0.8 eV, as often high as low. MgO's was about 3 eV too low, and that of an oxide of Al and Ti 1.5 eV too high. So a change in the barrier for electrons between insulators was no better than predicting none.", "caveats": ["By our own rule, a cell is partly crystallised if its cations' strongest Bragg peak is over half a perfect crystal's. Glassy ones have 0.15 to 0.4 of it, and some lie between.", "The hybrid's gaps of these glasses can miss those of real films by about 2 eV either way. Silica's is 9.9 eV against a measured 8.9 (Afanas'ev and Stesmans, 2000), and MgO's barriers on GaN are 2.3 eV for holes and 0.1 for electrons, against a measured 1.2 and 2.8 (Supardan and colleagues, 2019)."], "against_photoemission": "This very pair wasn't compared. In the check's HfO₂ on 4H-SiC, the insulator's conduction edge over the channel's valence edge is 0.23 eV above one group's measured value, and the barrier for holes is 0.57 eV above one group's measured value. Nitrogen moves the valence edge, and this design may miss by another amount.", "quench_ps": 13.8, "partly_crystallised": false, "strongest_bragg_peak_of_the_cations": 0.302, "barriers_ev": {"electrons": 0.107, "holes": 1.339}, "r2scan_gap_at_one_k_point_ev": 2.089, "largest_force_left_ev_angstrom": 0.172, "structure_from_learned_potential": {"lattice_angstrom": [[9.228, 5.328, 0.0], [-9.228, 5.328, 0.0], [0.0, 0.0, 43.578]], "sites_fractional": [["Si", 0.9998, 0.505, 0.6288], ["Si", 0.1674, 0.8392, 0.6284], ["Si", 0.9931, 0.0048, 0.6289], ["Si", 0.1676, 0.3376, 0.6302], ["Si", 0.3329, 0.6731, 0.6308], ["Si", 0.3298, 0.1698, 0.6302], ["Si", 0.5009, 0.5057, 0.6301], ["Si", 0.6637, 0.836, 0.6288], ["Si", 0.4996, 0.0073, 0.6306], ["Si", 0.665, 0.3397, 0.6278], ["Si", 0.8337, 0.6725, 0.6312], ["Si", 0.831, 0.1736, 0.6286], ["C", 0.1669, 0.6716, 0.6147], ["C", 0.3343, 0.0055, 0.615], ["C", 0.164, 0.1694, 0.6148], ["C", 0.3336, 0.5055, 0.6156], ["C", 0.4982, 0.8392, 0.6154], ["C", 0.4963, 0.3369, 0.6149], ["C", 0.667, 0.6702, 0.615], ["C", 0.8286, 0.0045, 0.6141], ["C", 0.6642, 0.1707, 0.6146], ["C", 0.8334, 0.5057, 0.6147], ["C", 0.9995, 0.8387, 0.6153], ["C", 0.0002, 0.3369, 0.6147], ["Si", 0.1669, 0.6673, 0.5714], ["Si", 0.3338, 0.001, 0.5715], ["Si", 0.1663, 0.1672, 0.5715], ["Si", 0.3334, 0.501, 0.5718], ["Si", 0.4994, 0.8343, 0.5717], ["Si", 0.4989, 0.334, 0.5714], ["Si", 0.6667, 0.6669, 0.5716], ["Si", 0.8326, 0.0009, 0.571], ["Si", 0.666, 0.1667, 0.5712], ["Si", 0.8335, 0.5014, 0.5714], ["Si", 0.9997, 0.8341, 0.5716], ["Si", 0.0002, 0.3337, 0.5714], ["C", 0.1667, 0.5, 0.5568], ["C", 0.3333, 0.8333, 0.5568], ["C", 0.1667, 1.0, 0.5568], ["C", 0.3333, 0.3333, 0.5568], ["C", 0.5, 0.6667, 0.5568], ["C", 0.5, 0.1667, 0.5568], ["C", 0.6667, 0.5, 0.5568], ["C", 0.8333, 0.8333, 0.5568], ["C", 0.6667, 1.0, 0.5568], ["C", 0.8333, 0.3333, 0.5568], ["C", 0.0, 0.6667, 0.5568], ["C", 0.0, 0.1667, 0.5568], ["Si", 0.1667, 0.5, 0.5133], ["Si", 0.3333, 0.8333, 0.5133], ["Si", 0.1667, 1.0, 0.5133], ["Si", 0.3333, 0.3333, 0.5133], ["Si", 0.5, 0.6667, 0.5133], ["Si", 0.5, 0.1667, 0.5133], ["Si", 0.6667, 0.5, 0.5133], ["Si", 0.8333, 0.8333, 0.5133], ["Si", 0.6667, 1.0, 0.5133], ["Si", 0.8333, 0.3333, 0.5133], ["Si", 0.0, 0.6667, 0.5133], ["Si", 0.0, 0.1667, 0.5133], ["C", 0.1667, 0.6667, 0.4988], ["C", 0.3333, 0.0, 0.4988], ["C", 0.1667, 0.1667, 0.4988], ["C", 0.3333, 0.5, 0.4988], ["C", 0.5, 0.8333, 0.4988], ["C", 0.5, 0.3333, 0.4988], ["C", 0.6667, 0.6667, 0.4988], ["C", 0.8333, 0.0, 0.4988], ["C", 0.6667, 0.1667, 0.4988], ["C", 0.8333, 0.5, 0.4988], ["C", 0.0, 0.8333, 0.4988], ["C", 0.0, 0.3333, 0.4988], ["Si", 0.1667, 0.6667, 0.4555], ["Si", 0.3333, 0.0, 0.4555], ["Si", 0.1667, 0.1667, 0.4555], ["Si", 0.3333, 0.5, 0.4555], ["Si", 0.5, 0.8333, 0.4555], ["Si", 0.5, 0.3333, 0.4555], ["Si", 0.6667, 0.6667, 0.4555], ["Si", 0.8333, 0.0, 0.4555], ["Si", 0.6667, 0.1667, 0.4555], ["Si", 0.8333, 0.5, 0.4555], ["Si", 0.0, 0.8333, 0.4555], ["Si", 0.0, 0.3333, 0.4555], ["C", 1.0, 0.5, 0.4412], ["C", 0.1667, 0.8333, 0.4412], ["C", 0.0, 0.0, 0.4412], ["C", 0.1667, 0.3333, 0.4412], ["C", 0.3333, 0.6667, 0.4412], ["C", 0.3333, 0.1667, 0.4412], ["C", 0.5, 0.5, 0.4412], ["C", 0.6667, 0.8333, 0.4412], ["C", 0.5, 1.0, 0.4412], ["C", 0.6667, 0.3333, 0.4412], ["C", 0.8333, 0.6667, 0.4412], ["C", 0.8333, 0.1667, 0.4412], ["Si", 1.0, 0.5, 0.3977], ["Si", 0.1667, 0.8333, 0.3977], ["Si", 0.0, 0.0, 0.3977], ["Si", 0.1667, 0.3333, 0.3977], ["Si", 0.3333, 0.6667, 0.3977], ["Si", 0.3333, 0.1667, 0.3977], ["Si", 0.5, 0.5, 0.3977], ["Si", 0.6667, 0.8333, 0.3977], ["Si", 0.5, 1.0, 0.3977], ["Si", 0.6667, 0.3333, 0.3977], ["Si", 0.8333, 0.6667, 0.3977], ["Si", 0.8333, 0.1667, 0.3977], ["C", 0.1667, 0.6667, 0.3833], ["C", 0.3333, 0.0, 0.3833], ["C", 0.1667, 0.1667, 0.3833], ["C", 0.3333, 0.5, 0.3833], ["C", 0.5, 0.8333, 0.3833], ["C", 0.5, 0.3333, 0.3833], ["C", 0.6667, 0.6667, 0.3833], ["C", 0.8333, 0.0, 0.3833], ["C", 0.6667, 0.1667, 0.3833], ["C", 0.8333, 0.5, 0.3833], ["C", 0.0, 0.8333, 0.3833], ["C", 0.0, 0.3333, 0.3833], ["H", 0.1667, 0.6667, 0.3587], ["H", 0.3333, 0.0, 0.3587], ["H", 0.1667, 0.1667, 0.3587], ["H", 0.3333, 0.5, 0.3587], ["H", 0.5, 0.8333, 0.3587], ["H", 0.5, 0.3333, 0.3587], ["H", 0.6667, 0.6667, 0.3587], ["H", 0.8333, 0.0, 0.3587], ["H", 0.6667, 0.1667, 0.3587], ["H", 0.8333, 0.5, 0.3587], ["H", 0.0, 0.8333, 0.3587], ["H", 0.0, 0.3333, 0.3587], ["Si", 0.0036, 0.5009, 0.9991], ["Si", 0.1659, 0.8353, 0.9999], ["Si", 0.0012, 0.0011, 0.001], ["Si", 0.1723, 0.3371, 0.9995], ["Si", 0.3359, 0.669, 0.001], ["Si", 0.3342, 0.1668, 0.0004], ["Si", 0.5024, 0.4995, 0.0016], ["Si", 0.6679, 0.8313, 0.9999], ["Si", 0.499, 0.9978, 0.9991], ["Si", 0.6673, 0.3343, 0.0004], ["Si", 0.8372, 0.6658, 0.0006], ["Si", 0.837, 0.1651, 0.996], ["C", 0.1678, 0.6689, 0.0144], ["C", 0.3336, 0.0002, 0.0144], ["C", 0.1681, 0.1687, 0.0144], ["C", 0.3364, 0.5018, 0.0152], ["C", 0.5031, 0.8343, 0.0146], ["C", 0.5002, 0.3325, 0.0153], ["C", 0.6697, 0.6658, 0.0147], ["C", 0.8331, 0.9998, 0.0138], ["C", 0.6689, 0.1657, 0.0125], ["C", 0.8363, 0.4999, 0.0149], ["C", 0.0005, 0.8336, 0.0151], ["C", 0.0022, 0.3325, 0.013], ["Si", 0.1665, 0.6671, 0.0576], ["Si", 0.3334, 0.9999, 0.0576], ["Si", 0.1669, 0.1673, 0.0577], ["Si", 0.3335, 0.5002, 0.0581], ["Si", 0.5007, 0.8338, 0.0577], ["Si", 0.4999, 0.333, 0.0581], ["Si", 0.6673, 0.6667, 0.0579], ["Si", 0.833, 0.0004, 0.0573], ["Si", 0.6676, 0.1663, 0.0567], ["Si", 0.8341, 0.5001, 0.0578], ["Si", 0.0001, 0.8332, 0.058], ["Si", 0.9999, 0.3327, 0.0569], ["C", 0.1667, 0.5, 0.0721], ["C", 0.3333, 0.8333, 0.0721], ["C", 0.1667, 1.0, 0.0721], ["C", 0.3333, 0.3333, 0.0721], ["C", 0.5, 0.6667, 0.0721], ["C", 0.5, 0.1667, 0.0721], ["C", 0.6667, 0.5, 0.0721], ["C", 0.8333, 0.8333, 0.0721], ["C", 0.6667, 1.0, 0.0721], ["C", 0.8333, 0.3333, 0.0721], ["C", 0.0, 0.6667, 0.0721], ["C", 0.0, 0.1667, 0.0721], ["Si", 0.1667, 0.5, 0.1156], ["Si", 0.3333, 0.8333, 0.1156], ["Si", 0.1667, 1.0, 0.1156], ["Si", 0.3333, 0.3333, 0.1156], ["Si", 0.5, 0.6667, 0.1156], ["Si", 0.5, 0.1667, 0.1156], ["Si", 0.6667, 0.5, 0.1156], ["Si", 0.8333, 0.8333, 0.1156], ["Si", 0.6667, 1.0, 0.1156], ["Si", 0.8333, 0.3333, 0.1156], ["Si", 0.0, 0.6667, 0.1156], ["Si", 0.0, 0.1667, 0.1156], ["C", 0.1667, 0.6667, 0.13], ["C", 0.3333, 0.0, 0.13], ["C", 0.1667, 0.1667, 0.13], ["C", 0.3333, 0.5, 0.13], ["C", 0.5, 0.8333, 0.13], ["C", 0.5, 0.3333, 0.13], ["C", 0.6667, 0.6667, 0.13], ["C", 0.8333, 0.0, 0.13], ["C", 0.6667, 0.1667, 0.13], ["C", 0.8333, 0.5, 0.13], ["C", 0.0, 0.8333, 0.13], ["C", 0.0, 0.3333, 0.13], ["Si", 0.1667, 0.6667, 0.1733], ["Si", 0.3333, 0.0, 0.1733], ["Si", 0.1667, 0.1667, 0.1733], ["Si", 0.3333, 0.5, 0.1733], ["Si", 0.5, 0.8333, 0.1733], ["Si", 0.5, 0.3333, 0.1733], ["Si", 0.6667, 0.6667, 0.1733], ["Si", 0.8333, 0.0, 0.1733], ["Si", 0.6667, 0.1667, 0.1733], ["Si", 0.8333, 0.5, 0.1733], ["Si", 0.0, 0.8333, 0.1733], ["Si", 0.0, 0.3333, 0.1733], ["C", 1.0, 0.5, 0.1877], ["C", 0.1667, 0.8333, 0.1877], ["C", 0.0, 0.0, 0.1877], ["C", 0.1667, 0.3333, 0.1877], ["C", 0.3333, 0.6667, 0.1877], ["C", 0.3333, 0.1667, 0.1877], ["C", 0.5, 0.5, 0.1877], ["C", 0.6667, 0.8333, 0.1877], ["C", 0.5, 1.0, 0.1877], ["C", 0.6667, 0.3333, 0.1877], ["C", 0.8333, 0.6667, 0.1877], ["C", 0.8333, 0.1667, 0.1877], ["Si", 1.0, 0.5, 0.2311], ["Si", 0.1667, 0.8333, 0.2311], ["Si", 0.0, 0.0, 0.2311], ["Si", 0.1667, 0.3333, 0.2311], ["Si", 0.3333, 0.6667, 0.2311], ["Si", 0.3333, 0.1667, 0.2311], ["Si", 0.5, 0.5, 0.2311], ["Si", 0.6667, 0.8333, 0.2311], ["Si", 0.5, 1.0, 0.2311], ["Si", 0.6667, 0.3333, 0.2311], ["Si", 0.8333, 0.6667, 0.2311], ["Si", 0.8333, 0.1667, 0.2311], ["C", 0.1667, 0.6667, 0.2456], ["C", 0.3333, 0.0, 0.2456], ["C", 0.1667, 0.1667, 0.2456], ["C", 0.3333, 0.5, 0.2456], ["C", 0.5, 0.8333, 0.2456], ["C", 0.5, 0.3333, 0.2456], ["C", 0.6667, 0.6667, 0.2456], ["C", 0.8333, 0.0, 0.2456], ["C", 0.6667, 0.1667, 0.2456], ["C", 0.8333, 0.5, 0.2456], ["C", 0.0, 0.8333, 0.2456], ["C", 0.0, 0.3333, 0.2456], ["H", 0.1667, 0.6667, 0.2701], ["H", 0.3333, 0.0, 0.2701], ["H", 0.1667, 0.1667, 0.2701], ["H", 0.3333, 0.5, 0.2701], ["H", 0.5, 0.8333, 0.2701], ["H", 0.5, 0.3333, 0.2701], ["H", 0.6667, 0.6667, 0.2701], ["H", 0.8333, 0.0, 0.2701], ["H", 0.6667, 0.1667, 0.2701], ["H", 0.8333, 0.5, 0.2701], ["H", 0.0, 0.8333, 0.2701], ["H", 0.0, 0.3333, 0.2701], ["O", 0.8538, 0.6611, 0.7308], ["Hf", 0.7889, 0.996, 0.6965], ["Hf", 0.5947, 0.6626, 0.9306], ["Hf", 0.1862, 0.5309, 0.9323], ["Ga", 0.4546, 0.6972, 0.7528], ["Ga", 0.3328, 0.5162, 0.6887], ["O", 0.0038, 0.9968, 0.9639], ["Ga", 0.5829, 0.2357, 0.8962], ["O", 0.1583, 0.8445, 0.962], ["O", 0.2377, 0.7429, 0.8031], ["O", 0.7106, 0.0132, 0.7939], ["Hf", 0.3374, 0.8365, 0.6959], ["Hf", 0.3449, 0.3237, 0.9338], ["O", 0.0641, 0.9426, 0.7161], ["O", 0.0576, 0.11, 0.8371], ["O", 0.8244, 0.1822, 0.6669], ["O", 0.3799, 0.5287, 0.9138], ["O", 0.9743, 0.0344, 0.7821], ["N", 0.1127, 0.3094, 0.7945], ["O", 0.1981, 0.3546, 0.9618], ["Hf", 0.8177, 0.4842, 0.7565], ["O", 0.5037, 0.4969, 0.9636], ["O", 0.0225, 0.5567, 0.7704], ["N", 0.4054, 0.8425, 0.7452], ["O", 0.6766, 0.0731, 0.7209], ["N", 0.2561, 0.255, 0.7351], ["O", 0.4947, 0.015, 0.6696], ["O", 0.2554, 0.2262, 0.8946], ["N", 0.943, 0.9953, 0.9004], ["O", 0.3148, 0.1628, 0.6677], ["Ga", 0.194, 0.3715, 0.7543], ["O", 0.1671, 0.4742, 0.7232], ["O", 0.5791, 0.6925, 0.7846], ["Ga", 0.4242, 0.3447, 0.8653], ["O", 0.8468, 0.6671, 0.9624], ["O", 0.003, 0.5015, 0.666], ["Ga", 0.7805, 0.846, 0.8787], ["O", 0.4882, 0.8126, 0.8384], ["N", 0.1733, 0.3403, 0.6703], ["N", 0.77, 0.2846, 0.9089], ["O", 0.066, 0.3499, 0.9078], ["O", 0.9551, 0.5627, 0.8964], ["O", 0.6171, 0.4186, 0.7253], ["Hf", 0.1998, 0.1536, 0.7982], ["O", 0.9094, 0.3408, 0.8186], ["Hf", 0.5704, 0.2791, 0.8096], ["Hf", 0.1189, 0.7122, 0.8699], ["O", 0.9689, 0.7668, 0.7817], ["N", 0.2714, 0.7164, 0.9039], ["Hf", 0.6736, 0.6304, 0.7036], ["O", 0.4821, 0.0582, 0.8043], ["O", 0.5276, 0.3812, 0.9064], ["N", 0.8351, 0.6782, 0.6704], ["O", 0.6869, 0.2693, 0.773], ["O", 0.3209, 0.1709, 0.8399], ["O", 0.9552, 0.576, 0.8391], ["Ga", 0.4446, 0.508, 0.8033], ["O", 0.9758, 0.0151, 0.6662], ["O", 0.4769, 0.9786, 0.9624], ["Hf", 0.3255, 0.9004, 0.9296], ["O", 0.1894, 0.5713, 0.8511], ["Hf", 0.8367, 0.4694, 0.9356], ["Hf", 0.3962, 0.6527, 0.8704], ["N", 0.7418, 0.8331, 0.7265], ["Hf", 0.9148, 0.1523, 0.815], ["Hf", 0.5737, 0.0446, 0.7631], ["Hf", 0.636, 0.2297, 0.7018], ["Ga", 0.6416, 0.8345, 0.8147], ["Hf", 0.8728, 0.6976, 0.8211], ["O", 0.3323, 0.6675, 0.9639], ["O", 0.7297, 0.506, 0.798], ["Hf", 0.9717, 0.8532, 0.9327], ["O", 0.7806, 0.7042, 0.9097], ["N", 0.635, 0.3166, 0.8548], ["Ga", 0.4395, 0.2925, 0.7449], ["O", 0.8369, 0.3662, 0.7196], ["O", 0.6648, 0.8395, 0.6662], ["O", 0.8523, 0.1718, 0.863], ["O", 0.9752, 0.1625, 0.7152], ["O", 0.0498, 0.8427, 0.8487], ["N", 0.3367, 0.6809, 0.6706], ["N", 0.01, 0.5031, 0.9599], ["Hf", 0.8474, 0.3707, 0.8623], ["O", 0.6696, 0.3512, 0.9637], ["O", 0.4262, 0.0647, 0.9026], ["Hf", 0.9236, 0.8844, 0.7502], ["Hf", 0.1292, 0.0411, 0.871], ["O", 0.5044, 0.5176, 0.6681], ["Hf", 0.1828, 0.8007, 0.7652], ["Hf", 0.889, 0.1716, 0.9117], ["O", 0.4703, 0.1347, 0.733], ["Hf", 0.116, 0.5096, 0.8062], ["O", 0.6629, 0.8118, 0.9625], ["O", 0.176, 0.8429, 0.6664], ["O", 0.4654, 0.5851, 0.7219], ["Hf", 0.0011, 0.358, 0.6957], ["O", 0.334, 0.1759, 0.9629], ["O", 0.1367, 0.885, 0.9044], ["Ga", 0.0068, 0.7603, 0.6936], ["O", 0.3116, 0.5486, 0.779], ["O", 0.2184, 0.9961, 0.7774], ["N", 0.7709, 0.8048, 0.8377], ["O", 0.144, 0.7464, 0.7192], ["Ga", 0.3666, 0.9059, 0.8336], ["N", 0.4356, 0.5075, 0.8468], ["O", 0.5921, 0.7866, 0.8955], ["Hf", 0.1567, 0.1506, 0.6954], ["N", 0.4258, 0.3292, 0.7885], ["O", 0.655, 0.3364, 0.6647], ["O", 0.8479, 0.156, 0.959]]}, "structure_after_r2scan": {"lattice_angstrom": [[9.228, 5.328, 0.0], [-9.228, 5.328, 0.0], [0.0, 0.0, 43.578]], "sites_fractional": [["Si", 0.9992, 0.5027, 0.6289], ["Si", 0.168, 0.8372, 0.6279], ["Si", 0.9944, 0.0037, 0.6279], ["Si", 0.1682, 0.336, 0.6299], ["Si", 0.3327, 0.6711, 0.6301], ["Si", 0.3303, 0.168, 0.6293], ["Si", 0.502, 0.5048, 0.6293], ["Si", 0.6639, 0.8349, 0.6279], ["Si", 0.4989, 0.0044, 0.629], ["Si", 0.6646, 0.3384, 0.6276], ["Si", 0.8332, 0.6707, 0.6306], ["Si", 0.8294, 0.171, 0.6285], ["C", 0.1661, 0.6692, 0.6146], ["C", 0.3338, 0.0036, 0.6145], ["C", 0.1647, 0.1685, 0.6145], ["C", 0.334, 0.5041, 0.6154], ["C", 0.4979, 0.8371, 0.6148], ["C", 0.4967, 0.3359, 0.6147], ["C", 0.6671, 0.6694, 0.6146], ["C", 0.8291, 0.0035, 0.6139], ["C", 0.6642, 0.1698, 0.6144], ["C", 0.8333, 0.5039, 0.6147], ["C", 0.0001, 0.8374, 0.6152], ["C", 0.9996, 0.3349, 0.615], ["Si", 0.1667, 0.6668, 0.5713], ["Si", 0.3335, 0.0006, 0.5711], ["Si", 0.1664, 0.1671, 0.5712], ["Si", 0.3334, 0.5008, 0.5716], ["Si", 0.4992, 0.8338, 0.5713], ["Si", 0.499, 0.3338, 0.5713], ["Si", 0.6668, 0.6667, 0.5713], ["Si", 0.8325, 0.0008, 0.5709], ["Si", 0.6661, 0.1666, 0.571], ["Si", 0.8335, 0.501, 0.5714], ["Si", 0.9998, 0.8337, 0.5714], ["Si", 0.0, 0.3332, 0.5714], ["C", 0.1667, 0.5, 0.5568], ["C", 0.3333, 0.8333, 0.5568], ["C", 0.1667, 1.0, 0.5568], ["C", 0.3333, 0.3333, 0.5568], ["C", 0.5, 0.6667, 0.5568], ["C", 0.5, 0.1667, 0.5568], ["C", 0.6667, 0.5, 0.5568], ["C", 0.8333, 0.8333, 0.5568], ["C", 0.6667, 1.0, 0.5568], ["C", 0.8333, 0.3333, 0.5568], ["C", 0.0, 0.6667, 0.5568], ["C", 0.0, 0.1667, 0.5568], ["Si", 0.1667, 0.5, 0.5133], ["Si", 0.3333, 0.8333, 0.5133], ["Si", 0.1667, 1.0, 0.5133], ["Si", 0.3333, 0.3333, 0.5133], ["Si", 0.5, 0.6667, 0.5133], ["Si", 0.5, 0.1667, 0.5133], ["Si", 0.6667, 0.5, 0.5133], ["Si", 0.8333, 0.8333, 0.5133], ["Si", 0.6667, 1.0, 0.5133], ["Si", 0.8333, 0.3333, 0.5133], ["Si", 0.0, 0.6667, 0.5133], ["Si", 0.0, 0.1667, 0.5133], ["C", 0.1667, 0.6667, 0.4988], ["C", 0.3333, 0.0, 0.4988], ["C", 0.1667, 0.1667, 0.4988], ["C", 0.3333, 0.5, 0.4988], ["C", 0.5, 0.8333, 0.4988], ["C", 0.5, 0.3333, 0.4988], ["C", 0.6667, 0.6667, 0.4988], ["C", 0.8333, 0.0, 0.4988], ["C", 0.6667, 0.1667, 0.4988], ["C", 0.8333, 0.5, 0.4988], ["C", 0.0, 0.8333, 0.4988], ["C", 0.0, 0.3333, 0.4988], ["Si", 0.1667, 0.6667, 0.4555], ["Si", 0.3333, 0.0, 0.4555], ["Si", 0.1667, 0.1667, 0.4555], ["Si", 0.3333, 0.5, 0.4555], ["Si", 0.5, 0.8333, 0.4555], ["Si", 0.5, 0.3333, 0.4555], ["Si", 0.6667, 0.6667, 0.4555], ["Si", 0.8333, 0.0, 0.4555], ["Si", 0.6667, 0.1667, 0.4555], ["Si", 0.8333, 0.5, 0.4555], ["Si", 0.0, 0.8333, 0.4555], ["Si", 0.0, 0.3333, 0.4555], ["C", 1.0, 0.5, 0.4412], ["C", 0.1667, 0.8333, 0.4412], ["C", 0.0, 0.0, 0.4412], ["C", 0.1667, 0.3333, 0.4412], ["C", 0.3333, 0.6667, 0.4412], ["C", 0.3333, 0.1667, 0.4412], ["C", 0.5, 0.5, 0.4412], ["C", 0.6667, 0.8333, 0.4412], ["C", 0.5, 1.0, 0.4412], ["C", 0.6667, 0.3333, 0.4412], ["C", 0.8333, 0.6667, 0.4412], ["C", 0.8333, 0.1667, 0.4412], ["Si", 1.0, 0.5, 0.3977], ["Si", 0.1667, 0.8333, 0.3977], ["Si", 0.0, 0.0, 0.3977], ["Si", 0.1667, 0.3333, 0.3977], ["Si", 0.3333, 0.6667, 0.3977], ["Si", 0.3333, 0.1667, 0.3977], ["Si", 0.5, 0.5, 0.3977], ["Si", 0.6667, 0.8333, 0.3977], ["Si", 0.5, 1.0, 0.3977], ["Si", 0.6667, 0.3333, 0.3977], ["Si", 0.8333, 0.6667, 0.3977], ["Si", 0.8333, 0.1667, 0.3977], ["C", 0.1667, 0.6667, 0.3833], ["C", 0.3333, 0.0, 0.3833], ["C", 0.1667, 0.1667, 0.3833], ["C", 0.3333, 0.5, 0.3833], ["C", 0.5, 0.8333, 0.3833], ["C", 0.5, 0.3333, 0.3833], ["C", 0.6667, 0.6667, 0.3833], ["C", 0.8333, 0.0, 0.3833], ["C", 0.6667, 0.1667, 0.3833], ["C", 0.8333, 0.5, 0.3833], ["C", 0.0, 0.8333, 0.3833], ["C", 0.0, 0.3333, 0.3833], ["H", 0.1667, 0.6667, 0.3587], ["H", 0.3333, 0.0, 0.3587], ["H", 0.1667, 0.1667, 0.3587], ["H", 0.3333, 0.5, 0.3587], ["H", 0.5, 0.8333, 0.3587], ["H", 0.5, 0.3333, 0.3587], ["H", 0.6667, 0.6667, 0.3587], ["H", 0.8333, 0.0, 0.3587], ["H", 0.6667, 0.1667, 0.3587], ["H", 0.8333, 0.5, 0.3587], ["H", 0.0, 0.8333, 0.3587], ["H", 0.0, 0.3333, 0.3587], ["Si", 0.0017, 0.4961, 0.9992], ["Si", 0.1653, 0.8315, 0.0002], ["Si", 0.0004, 0.9969, 0.0008], ["Si", 0.1713, 0.3322, 0.9997], ["Si", 0.3358, 0.6661, 0.0004], ["Si", 0.3335, 0.1621, 0.0007], ["Si", 0.5018, 0.4957, 0.0014], ["Si", 0.668, 0.8298, 0.0003], ["Si", 0.498, 0.9944, 0.9986], ["Si", 0.665, 0.3291, 0.0007], ["Si", 0.836, 0.6609, 0.001], ["Si", 0.8367, 0.1612, 0.9968], ["C", 0.1674, 0.6652, 0.0139], ["C", 0.3334, 0.9965, 0.0143], ["C", 0.1675, 0.1647, 0.0142], ["C", 0.3358, 0.4989, 0.0145], ["C", 0.5022, 0.8315, 0.0142], ["C", 0.4992, 0.3292, 0.0152], ["C", 0.6688, 0.663, 0.0143], ["C", 0.8336, 0.9969, 0.014], ["C", 0.6679, 0.1618, 0.0124], ["C", 0.8347, 0.4952, 0.0147], ["C", 0.9998, 0.8301, 0.015], ["C", 0.002, 0.3293, 0.013], ["Si", 0.1665, 0.6664, 0.0575], ["Si", 0.3334, 0.9993, 0.0576], ["Si", 0.1666, 0.1665, 0.0577], ["Si", 0.3335, 0.4998, 0.0578], ["Si", 0.5004, 0.8333, 0.0576], ["Si", 0.4996, 0.3325, 0.0581], ["Si", 0.667, 0.666, 0.0578], ["Si", 0.8331, 0.9998, 0.0574], ["Si", 0.6671, 0.1653, 0.0568], ["Si", 0.8339, 0.4992, 0.0578], ["Si", 0.9999, 0.8326, 0.058], ["Si", 0.0, 0.3322, 0.057], ["C", 0.1667, 0.5, 0.0721], ["C", 0.3333, 0.8333, 0.0721], ["C", 0.1667, 1.0, 0.0721], ["C", 0.3333, 0.3333, 0.0721], ["C", 0.5, 0.6667, 0.0721], ["C", 0.5, 0.1667, 0.0721], ["C", 0.6667, 0.5, 0.0721], ["C", 0.8333, 0.8333, 0.0721], ["C", 0.6667, 1.0, 0.0721], ["C", 0.8333, 0.3333, 0.0721], ["C", 0.0, 0.6667, 0.0721], ["C", 0.0, 0.1667, 0.0721], ["Si", 0.1667, 0.5, 0.1156], ["Si", 0.3333, 0.8333, 0.1156], ["Si", 0.1667, 1.0, 0.1156], ["Si", 0.3333, 0.3333, 0.1156], ["Si", 0.5, 0.6667, 0.1156], ["Si", 0.5, 0.1667, 0.1156], ["Si", 0.6667, 0.5, 0.1156], ["Si", 0.8333, 0.8333, 0.1156], ["Si", 0.6667, 1.0, 0.1156], ["Si", 0.8333, 0.3333, 0.1156], ["Si", 0.0, 0.6667, 0.1156], ["Si", 0.0, 0.1667, 0.1156], ["C", 0.1667, 0.6667, 0.13], ["C", 0.3333, 0.0, 0.13], ["C", 0.1667, 0.1667, 0.13], ["C", 0.3333, 0.5, 0.13], ["C", 0.5, 0.8333, 0.13], ["C", 0.5, 0.3333, 0.13], ["C", 0.6667, 0.6667, 0.13], ["C", 0.8333, 0.0, 0.13], ["C", 0.6667, 0.1667, 0.13], ["C", 0.8333, 0.5, 0.13], ["C", 0.0, 0.8333, 0.13], ["C", 0.0, 0.3333, 0.13], ["Si", 0.1667, 0.6667, 0.1733], ["Si", 0.3333, 0.0, 0.1733], ["Si", 0.1667, 0.1667, 0.1733], ["Si", 0.3333, 0.5, 0.1733], ["Si", 0.5, 0.8333, 0.1733], ["Si", 0.5, 0.3333, 0.1733], ["Si", 0.6667, 0.6667, 0.1733], ["Si", 0.8333, 0.0, 0.1733], ["Si", 0.6667, 0.1667, 0.1733], ["Si", 0.8333, 0.5, 0.1733], ["Si", 0.0, 0.8333, 0.1733], ["Si", 0.0, 0.3333, 0.1733], ["C", 1.0, 0.5, 0.1877], ["C", 0.1667, 0.8333, 0.1877], ["C", 0.0, 0.0, 0.1877], ["C", 0.1667, 0.3333, 0.1877], ["C", 0.3333, 0.6667, 0.1877], ["C", 0.3333, 0.1667, 0.1877], ["C", 0.5, 0.5, 0.1877], ["C", 0.6667, 0.8333, 0.1877], ["C", 0.5, 1.0, 0.1877], ["C", 0.6667, 0.3333, 0.1877], ["C", 0.8333, 0.6667, 0.1877], ["C", 0.8333, 0.1667, 0.1877], ["Si", 1.0, 0.5, 0.2311], ["Si", 0.1667, 0.8333, 0.2311], ["Si", 0.0, 0.0, 0.2311], ["Si", 0.1667, 0.3333, 0.2311], ["Si", 0.3333, 0.6667, 0.2311], ["Si", 0.3333, 0.1667, 0.2311], ["Si", 0.5, 0.5, 0.2311], ["Si", 0.6667, 0.8333, 0.2311], ["Si", 0.5, 1.0, 0.2311], ["Si", 0.6667, 0.3333, 0.2311], ["Si", 0.8333, 0.6667, 0.2311], ["Si", 0.8333, 0.1667, 0.2311], ["C", 0.1667, 0.6667, 0.2456], ["C", 0.3333, 0.0, 0.2456], ["C", 0.1667, 0.1667, 0.2456], ["C", 0.3333, 0.5, 0.2456], ["C", 0.5, 0.8333, 0.2456], ["C", 0.5, 0.3333, 0.2456], ["C", 0.6667, 0.6667, 0.2456], ["C", 0.8333, 0.0, 0.2456], ["C", 0.6667, 0.1667, 0.2456], ["C", 0.8333, 0.5, 0.2456], ["C", 0.0, 0.8333, 0.2456], ["C", 0.0, 0.3333, 0.2456], ["H", 0.1667, 0.6667, 0.2701], ["H", 0.3333, 0.0, 0.2701], ["H", 0.1667, 0.1667, 0.2701], ["H", 0.3333, 0.5, 0.2701], ["H", 0.5, 0.8333, 0.2701], ["H", 0.5, 0.3333, 0.2701], ["H", 0.6667, 0.6667, 0.2701], ["H", 0.8333, 0.0, 0.2701], ["H", 0.6667, 0.1667, 0.2701], ["H", 0.8333, 0.5, 0.2701], ["H", 0.0, 0.8333, 0.2701], ["H", 0.0, 0.3333, 0.2701], ["O", 0.862, 0.649, 0.7294], ["Hf", 0.7984, 0.9824, 0.6956], ["Hf", 0.5865, 0.6625, 0.9322], ["Hf", 0.1771, 0.5089, 0.934], ["Ga", 0.4426, 0.6756, 0.7539], ["Ga", 0.3366, 0.5131, 0.6875], ["O", 0.0024, 0.9897, 0.9634], ["Ga", 0.5717, 0.2014, 0.8946], ["O", 0.1557, 0.8365, 0.9619], ["O", 0.222, 0.7333, 0.8072], ["O", 0.7009, 0.9865, 0.794], ["Hf", 0.3388, 0.8329, 0.6952], ["Hf", 0.3456, 0.3105, 0.9341], ["O", 0.0641, 0.9355, 0.714], ["O", 0.0493, 0.0787, 0.837], ["O", 0.8173, 0.1761, 0.6673], ["O", 0.3768, 0.5114, 0.913], ["O", 0.9678, 0.0141, 0.7818], ["N", 0.1064, 0.2846, 0.795], ["O", 0.1962, 0.3462, 0.9613], ["Hf", 0.8138, 0.4677, 0.7548], ["O", 0.5025, 0.4901, 0.9628], ["O", 0.0227, 0.5418, 0.7708], ["N", 0.3983, 0.8271, 0.7484], ["O", 0.6715, 0.0461, 0.7192], ["N", 0.2567, 0.2439, 0.7348], ["O", 0.4946, 0.0098, 0.6682], ["O", 0.2394, 0.2045, 0.896], ["N", 0.936, 0.974, 0.9003], ["O", 0.3161, 0.159, 0.6669], ["Ga", 0.183, 0.3491, 0.7545], ["O", 0.1621, 0.4623, 0.7249], ["O", 0.5697, 0.6659, 0.7844], ["Ga", 0.4048, 0.3159, 0.8661], ["O", 0.8453, 0.6554, 0.9627], ["O", 0.003, 0.498, 0.6663], ["Ga", 0.7727, 0.8251, 0.8793], ["O", 0.4856, 0.7902, 0.8377], ["N", 0.1759, 0.3383, 0.6699], ["N", 0.7592, 0.2574, 0.9092], ["O", 0.0551, 0.3378, 0.9065], ["O", 0.9312, 0.5382, 0.8952], ["O", 0.6178, 0.4194, 0.7283], ["Hf", 0.1936, 0.1292, 0.7989], ["O", 0.9009, 0.3119, 0.8182], ["Hf", 0.5776, 0.2709, 0.809], ["Hf", 0.101, 0.6789, 0.8722], ["O", 0.9615, 0.7447, 0.7817], ["N", 0.2604, 0.6911, 0.9034], ["Hf", 0.673, 0.6172, 0.7039], ["O", 0.4779, 0.0454, 0.8022], ["O", 0.513, 0.3413, 0.9044], ["N", 0.8339, 0.6761, 0.6698], ["O", 0.6878, 0.2515, 0.7725], ["O", 0.3115, 0.1441, 0.8413], ["O", 0.9524, 0.547, 0.8383], ["Ga", 0.4329, 0.4822, 0.8036], ["O", 0.9783, 0.0147, 0.6653], ["O", 0.4754, 0.9743, 0.9614], ["Hf", 0.3197, 0.8776, 0.9301], ["O", 0.1881, 0.5541, 0.8507], ["Hf", 0.8245, 0.4461, 0.9358], ["Hf", 0.3864, 0.6244, 0.8718], ["N", 0.749, 0.8206, 0.726], ["Hf", 0.9086, 0.1247, 0.8156], ["Hf", 0.5824, 0.0339, 0.7602], ["Hf", 0.6387, 0.2054, 0.6973], ["Ga", 0.6465, 0.808, 0.8138], ["Hf", 0.8761, 0.6753, 0.8214], ["O", 0.3336, 0.6643, 0.9626], ["O", 0.7293, 0.4876, 0.7976], ["Hf", 0.9665, 0.8367, 0.9348], ["O", 0.7657, 0.6876, 0.9114], ["N", 0.6348, 0.2859, 0.8536], ["Ga", 0.4388, 0.2782, 0.7447], ["O", 0.8304, 0.3476, 0.719], ["O", 0.6647, 0.8399, 0.6652], ["O", 0.8458, 0.1441, 0.8633], ["O", 0.9786, 0.159, 0.7144], ["O", 0.0623, 0.8221, 0.8478], ["N", 0.3369, 0.6786, 0.6702], ["N", 0.0038, 0.4917, 0.9594], ["Hf", 0.8415, 0.3404, 0.8627], ["O", 0.6612, 0.3386, 0.9637], ["O", 0.4143, 0.0234, 0.8978], ["Hf", 0.9292, 0.8695, 0.7495], ["Hf", 0.1217, 0.017, 0.8723], ["O", 0.5069, 0.516, 0.6675], ["Hf", 0.1743, 0.777, 0.7642], ["Hf", 0.885, 0.1523, 0.9132], ["O", 0.4797, 0.1264, 0.7305], ["Hf", 0.1027, 0.4822, 0.8072], ["O", 0.6663, 0.8157, 0.9625], ["O", 0.1802, 0.8391, 0.6661], ["O", 0.4636, 0.5795, 0.7212], ["Hf", 0.0045, 0.3539, 0.6956], ["O", 0.3332, 0.1658, 0.963], ["O", 0.125, 0.8582, 0.9047], ["Ga", 0.0062, 0.7509, 0.6924], ["O", 0.3008, 0.5302, 0.7807], ["O", 0.2061, 0.9729, 0.7748], ["N", 0.7692, 0.7775, 0.8383], ["O", 0.1448, 0.7378, 0.7185], ["Ga", 0.3964, 0.8721, 0.8187], ["N", 0.4248, 0.481, 0.8469], ["O", 0.5826, 0.7732, 0.8942], ["Hf", 0.1601, 0.146, 0.6946], ["N", 0.4196, 0.3057, 0.7889], ["O", 0.6538, 0.3342, 0.6648], ["O", 0.8502, 0.1514, 0.9596]]}, "definitions": "The barrier for holes is the channel's valence edge less the insulator's, and that for electrons is the insulator's conduction edge less the channel's. By our own rule, the glass's valence edge passes over one filled level for every 20 anions, which in oxides usually puts it 0.2 to 0.7 eV under the highest, and with nitrogen can put it further. Its conduction edge passes over up to as many empty levels that are spread over fewer than ten atoms.", "run_times": ["r²SCAN and HSE06 on the channel's crystal (8 atoms): 8 s on 16 vCPUs (Intel Xeon).", "melt, quench and vibrations of the glass with PET-MAD, 6 runs (107 atoms): 1,908 to 2,082 s each on 4 vCPUs (AMD EPYC).", "r²SCAN relaxation of the glass in the DFT code, 6 runs (107 atoms): 168 to 627 s each on 16 vCPUs (AMD EPYC, Intel Xeon).", "levels of the glass in the DFT code, once with HSE06 and twice with dielectric-dependent PBE0, 6 runs (107 atoms): 485 to 1,202 s each on 16 vCPUs (AMD EPYC, Intel Xeon).", "melt and quench of the insulator on the channel with PET-MAD, 10 runs (278 atoms): 1,210 to 4,407 s each on 16 vCPUs (AMD EPYC).", "r²SCAN relaxation of the stack in the DFT code, 10 runs (374 atoms): 203 to 678 s each on 16 vCPUs (AMD EPYC, Intel Xeon)."]}